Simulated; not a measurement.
{"formula": "Bi6O8S", "space_group": "R-3", "property": "effective masses", "method": {"name": "r²SCAN without spin–orbit coupling or phonons, as the bare bands' conductivity masses, averaged over each edge's carriers at 300 K", "program": "The DFT code and BoltzTraP2 26.3.1", "known_error": "Without spin–orbit coupling, masses in compounds of Tl, Pb, Bi, Po or At can be far off, and in our tests on two lead chalcogenides were about four times the measured ones or more."}, "notes": ["A carrier's mass is the harmonic mean over directions.", "The distance to the next band is the least at one k-point, among the states within 0.1 eV of the edge.", "Spin–orbit coupling on its heavy atoms can change the masses markedly.", "Coordinates of k are in the reciprocal axes of the conventional cell.", "The remaining notes are on the crystal's structure and ground state.", "With spin–orbit coupling a gap in r²SCAN is usually too narrow, so it needn't be nearer the real one than the gap without."], "caution": "The crystal's structure or ground state is in some doubt; see the notes after the results.", "structure": {"cell": {"a": 6.886, "c": 20.486}, "sites": [["Bi", "18f", 0.0004, 0.3203, 0.428], ["O", "6c", 0, 0, 0.404], ["O", "18f", 0.0528, 0.6417, 0.8002], ["S", "3a", 0, 0, 0]], "relaxed_in": "r²SCAN", "starting_structure": "a calculated one from the Alexandria database"}, "values": {"electron_mass_mₑ": 0.53, "electron_masses_by_direction_mₑ": {"in the ab plane": 0.54, "along c": 0.5}, "electron_density_of_states_mass_mₑ": 1.1, "effective_density_of_conduction_states_at_300_K_per_cm3": 3e+19, "conduction_bottom_at": "zone-boundary point k = (0.5, 0, 0.5)", "distance_to_the_next_conduction_band_eV": 0.58, "hole_mass_mₑ": 2.1, "hole_masses_by_direction_mₑ": {"in the ab plane": 2.0, "along c": 2.3}, "hole_density_of_states_mass_mₑ": 4.4, "effective_density_of_valence_states_at_300_K_per_cm3": 2.3e+20, "valence_top_at": "Γ", "distance_to_the_next_valence_band_eV": 0.0}, "ground_state": {"method": "r²SCAN", "program": "dft", "energy_above_hull_meV_per_atom": 26, "magnetic_order": "none"}, "notes_on_the_results": {"notes": ["Two bands meet at the valence top.", "The remaining notes are on the crystal's structure and ground state.", "The crystal's relaxation moved far from the starting structure.", "Without spin–orbit coupling, a wide gap in r²SCAN of an oxide of Bi is typically within about 10% of the measured edge of absorption."]}, "run_times": {"this_property": ["r²SCAN single point with band energies (15 atoms, 50 k-points, bands at 36 k-points): 15 s on 4 vCPUs (AMD EPYC).", "r²SCAN single point with band energies, 5 runs (15 atoms, 50 k-points): from 12 s (bands at 109 k-points) to 38 s (bands at 320 k-points) on 16 vCPUs, summing to 2.1 min.", "BoltzTraP2, band interpolation and Boltzmann transport (15 atoms, 4 bands, 641 irreducible k-points): 20 s on 4 vCPUs (AMD EPYC).", "Together these used 35 vCPU-minutes."]}}